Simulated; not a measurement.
{"formula": "Sc2Rh4ZnSn", "space_group": "R-3m", "property": "relaxed structure and formation energy", "method": {"name": "r²SCAN", "program": "dft", "known_error": "On alloys and other crystals with few anions or none in our tests, it missed measured formation enthalpies by 0.05 eV per atom and volumes by 1.5% on average. Its competing phases and elements may have used any of our builds. Put on one zero, their energies agreed within 0.13 meV per atom in nine of ten, but about one magnetic run in fifty ended in another state."}, "notes": ["A learned potential took the relaxation's first steps, and DFT finished it. No distortion of lower symmetry was looked for, except any that an order of spins or orbitals brings, so the crystal may be unstable against one.", "The values with spin–orbit coupling rest on a further run, with no atom moved. All the others leave it out.", "The hull is built from a list of measured and predicted phases of these elements, in the same method. Most of those were relaxed by a learned potential and then loosely by DFT, which in a few left the potential's cell as it was.", "In our tests the cohesive energies of 22 transition metals missed by 0.4 eV per atom on average, and a compound carries its elements' errors in proportion.", "The states at the Fermi level are averaged over about 0.1 eV.", "A label such as Rh1 counts that element's sites, in the structure's order.", "Our list of phases has no other structure of this formula, so none was compared.", "r²SCAN puts grey tin, the reference for Sn, about 0.1 eV per atom too far below white tin, the metal (against the real difference in Mehl et al., arXiv:2010.07168). So a metal's formation energy can be about 0.1 eV too high for each Sn atom, as our fit to measured intermetallics also finds, with a wide scatter. That changes its energy above the hull only where elemental Sn is a competing phase."], "structure": {"cell": {"a": 4.445, "c": 21.795}, "sites": [["Sc", "6c", 0, 0, 0.2534], ["Rh", "6c", 0, 0, 0.1241], ["Rh", "6c", 0, 0, 0.3742], ["Zn", "3a", 0, 0, 0], ["Sn", "3b", 0, 0, 0.5]], "relaxed_in": "r²SCAN", "before_relaxation": {"source": "a calculated one from the Alexandria database", "space_group": "R-3m", "cell": {"a": 4.479, "c": 22.002}, "sites": [["Sc", "6c", 0, 0, 0.2534], ["Rh", "6c", 0, 0, 0.1242], ["Rh", "6c", 0, 0, 0.3742], ["Zn", "3a", 0, 0, 0], ["Sn", "3b", 0, 0, 0.5]]}}, "values": {"formation_energy_eV_per_atom": -0.916, "energy_above_hull_meV_per_atom": 0, "cohesive_energy_eV_per_atom": 5.24, "band_gap_eV": 0.0, "states_at_fermi_level_per_eV_per_atom": 0.15, "unenhanced_sommerfeld_coefficient_mJ_per_K2_per_mol_of_atoms": 0.34, "density_g_per_cm3": 9.16, "volume_Å3_per_atom": 15.54, "magnetic_order": "none", "formation_energy_with_spin_orbit_eV_per_atom": -0.912, "band_gap_with_spin_orbit_eV": 0.0, "states_at_fermi_level_with_spin_orbit_per_eV_per_atom": 0.15, "dimensions_of_bonding": 3, "is_polar": false, "nearest_neighbours_Å": {"Sc–Rh": 2.63, "Rh–Zn": 2.7, "Rh–Sn": 2.73}, "neighbours": {"Sc": "8 Rh at 2.63 to 2.82 Å, 3 Zn at 3.10 Å and 3 Sn at 3.19 Å", "Rh1": "1 Zn at 2.70 Å, 3 Sn at 2.73 Å, 4 Sc (3 at 2.74 and 1 at 2.82 Å) and 6 Rh (3 at 3.14 and 3 at 3.17 Å)", "Rh2": "4 Sc (1 at 2.63 and 3 at 2.70 Å), 3 Zn at 2.72 Å, 1 Sn at 2.74 Å and 6 Rh (3 at 3.12 and 3 at 3.14 Å)", "Zn": "8 Rh (2 at 2.70 and 6 at 2.72 Å) and 6 Sc at 3.10 Å", "Sn": "8 Rh (6 at 2.73 and 2 at 2.74 Å) and 6 Sc at 3.19 Å"}, "lowest_mixture_of_other_formulas": [{"formula": "ScRh2Sn", "space_group": "I4/mmm", "share_of_atoms": 0.5, "formation_energy_eV_per_atom": -0.942, "structure_is_from": "OQMD"}, {"formula": "ScRh2Zn", "space_group": "P4/mmm", "share_of_atoms": 0.5, "formation_energy_eV_per_atom": -0.83, "structure_is_from": "OQMD"}], "energy_above_that_mixture_meV_per_atom": -31}, "notes_on_the_results": {"notes": ["The formation energy is relative to hcp Sc (ferromagnetic in r²SCAN, unlike the real metal; the moments lower that metal by about 40 meV per Sc atom), fcc Rh, hcp Zn and grey Sn.", "The relaxed crystal is itself among the listed phases, one from Alexandria.", "No lower state came from starting with parallel spins.", "Its electrons could fill whole bands, but these overlap the next by at least 1.42 eV."]}, "run_times": {"relaxation_and_ground_state": ["The learned potential PET-MAD, first guess at the structure, which DFT may not use (8 atoms): 13 s on 4 vCPUs (AMD EPYC).", "r²SCAN single point, 5 runs (8 atoms): from 7 s (256 k-points, light settings) to 15 s (864 k-points) on 4 vCPUs (AMD EPYC), summing to 52 s.", "r²SCAN relaxation (8 atoms, 338 k-points, 4 steps): 18 s on 4 vCPUs (AMD EPYC).", "r²SCAN single point with band energies (8 atoms, 392 k-points, bands at 180 k-points): 22 s on 4 vCPUs (AMD EPYC).", "r²SCAN single point with density of states (8 atoms, 196 k-points, 1,568-point k-mesh for the density of states): 13 s on 4 vCPUs (AMD EPYC).", "r²SCAN+SOC single point with density of states (8 atoms, 196 k-points, 1,568-point k-mesh for the density of states): 10 s on 16 vCPUs (AMD EPYC).", "Together these used 11 vCPU-minutes."]}}